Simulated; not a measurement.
{"formula": "Y3Co8", "space_group": "Im-3m", "property": "relaxed structure and formation energy", "method": {"name": "r²SCAN", "program": "dft", "known_error": "On magnetic metals in our tests, it missed measured formation enthalpies by 0.08 eV per atom and volumes by 2% on average. Its competing phases and elements may have used any of our builds. Put on one zero, their energies agreed within 0.13 meV per atom in nine of ten, but about one magnetic run in fifty ended in another state."}, "notes": ["A learned potential took the relaxation's first steps, and DFT finished it. No distortion of lower symmetry was looked for, except any that an order of spins or orbitals brings, so the crystal may be unstable against one.", "The hull is built from a list of measured and predicted phases of these elements, in the same method. Most of those were relaxed by a learned potential and then loosely by DFT, which in a few left the potential's cell as it was.", "In our tests the cohesive energies of 22 transition metals missed by 0.4 eV per atom on average, and a compound carries its elements' errors in proportion.", "The states at the Fermi level are averaged over about 0.1 eV.", "A label such as Co1 counts that element's sites, in the structure's order.", "The formation energy is relative to hcp Y (ferromagnetic in r²SCAN, unlike the real metal; the moments lower that metal by about 40 meV per Y atom) and ferromagnetic fcc Co (lower in r²SCAN than its usual form).", "Our list of phases has no other structure of this formula, so none was compared.", "r²SCAN puts the magnetic metals Cr, Fe and Co too low in energy beside many of their compounds, so one that has been made can seem unstable, most of all where that element is among its competing phases. In our tests, the formation energies of CoSb, Co₂P, Zr₂Co, HfCo₂, FeGe, FeSi and Cr₃Si lay about 0.1 to 0.2 eV per atom above measured ones, but those of Pt's alloys with Cr or Fe (CrPt₃, FePt, FePt₃ and Fe₃Pt) lay about as far below.", "r²SCAN can give a metal moments that are too large, or that the real one lacks, and can choose the wrong order."], "structure": {"cell": {"a": 8.774}, "sites": [["Y", "12e", 0.2841, 0, 0], ["Co", "8c", 0.25, 0.25, 0.25], ["Co", "24h", 0, 0.3342, 0.3342]], "relaxed_in": "r²SCAN", "before_relaxation": {"source": "a guess, made by putting other elements into another crystal's structure, and relaxing or resizing it with learned potentials", "space_group": "Im-3m", "cell": {"a": 8.799}, "sites": [["Y", "12e", 0.2816, 0, 0], ["Co", "8c", 0.25, 0.25, 0.25], ["Co", "24h", 0, 0.3368, 0.3368]]}}, "values": {"formation_energy_eV_per_atom": -0.14, "energy_above_hull_meV_per_atom": 0, "cohesive_energy_eV_per_atom": 4.7, "band_gap_eV": 0.0, "states_at_fermi_level_per_eV_per_atom": 0.51, "unenhanced_sommerfeld_coefficient_mJ_per_K2_per_mol_of_atoms": 1.2, "density_g_per_cm3": 7.26, "volume_Å3_per_atom": 15.35, "magnetic_order": "ferromagnetic", "kind_of_order_is_decided_in_this_method": true, "net_moment_μB_per_formula_unit": 11.86, "dimensions_of_bonding": 3, "is_polar": false, "nearest_neighbours_Å": {"Co–Co": 2.43, "Y–Co": 2.8}, "neighbours": {"Y": "12 Co (4 at 2.80, 4 at 2.97 and 4 at 3.12 Å) and 4 Y at 3.52 Å", "Co1": "6 Co at 2.43 Å and 6 Y at 3.12 Å [icosahedron]", "Co2": "8 Co (2 at 2.43, 4 at 2.53 and 2 at 2.91 Å) and 4 Y (2 at 2.80 and 2 at 2.97 Å)"}, "lowest_mixture_of_other_formulas": [{"formula": "Y6Co23", "space_group": "Fm-3m", "share_of_atoms": 0.775, "formation_energy_eV_per_atom": -0.094, "structure_is_by_analogy": true}, {"formula": "YCo", "space_group": "R-3m", "share_of_atoms": 0.225, "formation_energy_eV_per_atom": -0.116, "structure_is_from": "the Materials Project"}], "energy_above_that_mixture_meV_per_atom": -41}, "notes_on_the_results": {"notes": ["The relaxed crystal is itself among the listed phases, one built by analogy with a form of Y₃Ni₆Ga₂."]}, "run_times": {"relaxation_and_ground_state": ["The learned potential PET-OMat, first guess at the structure, which DFT may not use (22 atoms): 7 s on 4 vCPUs (Intel Xeon).", "r²SCAN single point, 2 runs (22 atoms): 17 s (3×3×3 k-mesh, spin-polarised) and 27 s (6×6×6 k-mesh, light settings) on 4 vCPUs (Intel Xeon).", "r²SCAN single point, 11 runs (spin-polarised): from 15 s (22 atoms, 6×6×6 k-mesh, light settings) to 2.9 min (44 atoms, 108 k-points, light settings) on 16 vCPUs, summing to 9.5 min.", "r²SCAN relaxation, 2 runs (22 atoms, 5×5×5 k-mesh, spin-polarised): 13 s (2 steps) and 19 s (7 steps) on 16 vCPUs.", "r²SCAN single point with band energies (22 atoms, 7×7×7 k-mesh, bands at 47 k-points, spin-polarised): 18 s on 16 vCPUs (AMD EPYC).", "Together these used 2.8 vCPU-hours."]}}